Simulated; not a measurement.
{"guest": "N", "face": "hexagonal MoSi₂(10-11)", "about": "N in place of Si, from the face inwards. That bears on whether it gathers at the face of a growing film of MoSi2, or is buried in it. The face was cut from the crystal with a = 4.61, c = 6.60 Å, with Si outermost.", "method": "Plane-wave PAW DFT in VASP 6.6.1, with its usual datasets at 450 eV. rev-vdW-DF2 made the structures, from the proposals of the learned potential PET-MAD. RPBE, BEEF-vdW and r²SCAN+rVV10 are single points on those, with all lengths scaled to each one's own lattice. The face is an ideal one, in a small cell with no other defect, and energies are electronic unless they say otherwise. The slab is Mo18Si40, 10.2 Å thick with its lowest 18 atoms held, in a cell of 0.71 nm² by 23.8 Å. Its k-mesh is 3×3 for structures and 4×4 shifted for energies, which are extrapolated from a Gaussian smearing of 0.2 eV, and have a dipole correction. The slab's runs have no spin, and each state was tested for a magnet from one start in rev-vdW-DF2. Against rev-vdW-DF2's, lengths are +0.5% in RPBE, +0.0% in BEEF-vdW, -0.5% in r²SCAN+rVV10. The guest is counted from NH3 less 3/2 H2, in the gas, and the atom that it replaces from solid Si, which needn't be in equilibrium with this compound.", "search": "One Si atom was replaced in each of 4 of its planes. At each site, PET-MAD relaxed 32 starts up to 1.5 Å off the site, and DFT the lowest one or two that stayed within 2.4 Å of it and left the other atoms on theirs. Any structure in which whole planes of the film had slid was set aside, even if lower, since these values are for the unfaulted film. The guest may be lower between the atoms, on top of the face, or where a neighbour has filled the site, none of which is sought here, and nor is any barrier.", "known_errors": ["Our check against measurements, mostly quoted ones, had only lone atoms in pure metals, with no halogen and only two on a lattice site. It added the interstitials' zero-point energies. For the deepest H's energy against the enthalpy of solution in the bulk, in 14 cases (H), rev-vdW-DF2 was off by a mean 0.11 eV (24% of their mean size), and by 21% in the changes between them, which met our mark. The first figure is 42% in RPBE, 52% in BEEF-vdW and 23% in r²SCAN+rVV10. For the face's state against the deepest, beside the enthalpy of segregation, in 15 cases (C, S, Si and H), rev-vdW-DF2 was off by a mean 0.29 eV (23% of their mean size), and by 56% in the changes between them, which missed our mark. The first figure is 25% in RPBE, 25% in BEEF-vdW and 30% in r²SCAN+rVV10. Those on a lattice site were off by 0.70 eV (50%) and 0.75 eV (79%), against measurements that we had marked beforehand as weak.", "In random samples, the differences between a case's states and tops moved by a mean 0.01 eV (1% of their mean size) and at most 0.10 eV, in 174 cases, with two more k-points each way in rev-vdW-DF2. Lone atoms' formation energies then moved by a mean 0.01 eV (1% of their mean size) and at most 0.14 eV, in 171 cases. The Bader charges' grid wasn't tested.", "Our DFT code, a second code with its own datasets, differed on the energies between states and tops by a mean 0.02 eV (1% of their mean size) and at most 0.14 eV, in 122 cases, and in r²SCAN+rVV10 by a mean 0.02 eV (1% of their mean size) and at most 0.15 eV, in 122 cases. It didn't repeat the formation energies.", "On lattice sites, a larger slab moved those differences in rev-vdW-DF2 by a mean 0.11 eV (13% of their mean size) and at most 0.53 eV, in 18 cases, and the formation energies by a mean 0.09 eV (5% of their mean size) and at most 0.59 eV, in 20 cases.", "Between the atoms, a larger slab moved those differences in rev-vdW-DF2 by a mean 0.08 eV (4% of their mean size) and at most 0.37 eV, in 9 cases, and the formation energies by a mean 0.05 eV (4% of their mean size) and at most 0.20 eV, in 9 cases.", "With three times the starts, on the same potential, 1 of 119 states and 1 of 15 tops were new or over 0.05 eV lower."], "sites": [{"site_under_the_outermost_atoms_Å": 0.0, "the_guest_lies": "beside or over the vacancy, rather than in it", "formation_energy_eV": {"rev-vdW-DF2": 0.98, "RPBE": 1.32, "BEEF-vdW": 1.05, "r²SCAN+rVV10": 0.99, "range": "0.34 eV, 31% of their mean size", "signs": "agree"}, "energy_over_that_at_4.5_Å_eV": {"rev-vdW-DF2": -2.54, "RPBE": -2.73, "BEEF-vdW": -2.86, "r²SCAN+rVV10": -2.95, "range": "0.41 eV, 15% of their mean size", "signs": "agree"}, "in_rev-vdW-DF2": {"move_off_the_site_Å": 1.59, "height_over_the_clean_face's_outermost_atoms_Å": -0.35, "nearest_neighbours_Å": {"Si": [1.8, 1.82], "Mo": [2.09]}, "bader_charge_e": -1.86, "largest_move_of_a_film_atom_Å": 0.37, "it_and_its_neighbours_Å": "N 0.00 0.00 -0.35; Si -0.73 -1.55 -0.92; Si -1.62 0.77 -0.06; Mo 1.84 -0.49 -1.21"}}, {"site_under_the_outermost_atoms_Å": 0.6, "the_guest_lies": "beside or over the vacancy, rather than in it", "formation_energy_eV": {"rev-vdW-DF2": 1.82, "RPBE": 2.09, "BEEF-vdW": 1.84, "r²SCAN+rVV10": 1.99, "range": "0.27 eV, 14% of their mean size", "signs": "agree"}, "energy_over_that_at_4.5_Å_eV": {"rev-vdW-DF2": -1.7, "RPBE": -1.96, "BEEF-vdW": -2.06, "r²SCAN+rVV10": -1.95, "range": "0.36 eV, 19% of their mean size", "signs": "agree"}, "in_rev-vdW-DF2": {"move_off_the_site_Å": 1.48, "height_over_the_clean_face's_outermost_atoms_Å": -0.33, "nearest_neighbours_Å": {"Mo": [1.81, 1.99]}, "bader_charge_e": -0.93, "largest_move_of_a_film_atom_Å": 1.04, "it_and_its_neighbours_Å": "N 0.00 0.00 -0.33; Mo 1.15 -0.55 -1.62; Mo -1.80 -0.27 -1.14"}}, {"site_under_the_outermost_atoms_Å": 2.7, "the_guest_lies": "beside or over the vacancy, rather than in it", "formation_energy_eV": {"rev-vdW-DF2": 2.53, "RPBE": 2.99, "BEEF-vdW": 2.77, "r²SCAN+rVV10": 2.72, "range": "0.46 eV, 17% of their mean size", "signs": "agree"}, "energy_over_that_at_4.5_Å_eV": {"rev-vdW-DF2": -0.99, "RPBE": -1.06, "BEEF-vdW": -1.13, "r²SCAN+rVV10": -1.22, "range": "0.23 eV, 21% of their mean size", "signs": "agree"}, "in_rev-vdW-DF2": {"move_off_the_site_Å": 2.23, "height_over_the_clean_face's_outermost_atoms_Å": -0.68, "nearest_neighbours_Å": {"Si": [1.8, 1.93, 1.96], "Mo": [2.25]}, "bader_charge_e": -2.01, "largest_move_of_a_film_atom_Å": 0.99, "it_and_its_neighbours_Å": "N 0.00 0.00 -0.68; Si 1.27 -0.71 0.39; Si -1.91 0.22 -0.79; Si 0.30 1.85 -1.24; Mo -0.56 -1.92 -1.71"}}, {"site_under_the_outermost_atoms_Å": 4.5, "the_guest_lies": "beside or over the vacancy, rather than in it", "formation_energy_eV": {"rev-vdW-DF2": 3.53, "RPBE": 4.05, "BEEF-vdW": 3.9, "r²SCAN+rVV10": 3.94, "range": "0.52 eV, 13% of their mean size", "signs": "agree"}, "in_rev-vdW-DF2": {"move_off_the_site_Å": 1.13, "height_over_the_clean_face's_outermost_atoms_Å": -4.24, "nearest_neighbours_Å": {"Si": [1.82], "Mo": [2.0, 2.11, 2.17]}, "bader_charge_e": -1.49, "largest_move_of_a_film_atom_Å": 0.22, "it_and_its_neighbours_Å": "N 0.00 0.00 -4.24; Si -0.57 1.46 -3.31; Mo -1.75 -0.29 -5.17; Mo -0.58 -1.04 -2.50; Mo 0.74 1.56 -5.56"}}], "doubts": ["Some of these results are doubtful; see the notes after them."], "notes_on_the_results": {"doubts": ["The state at 0.6 Å isn't the lowest that was found. A structure with one of the film's atoms moved by over 1.5 Å lies 1.09 eV lower, in rev-vdW-DF2 on the structures' mesh, and such structures weren't sought for themselves."]}, "run_times": ["rev-vdW-DF2 single points on a crystal at several volumes in VASP, 2 runs (2 to 9 atoms): 395 to 502 s each on 16 vCPUs (AMD EPYC, Intel Xeon).", "RPBE single points on a crystal at several volumes in VASP, 2 runs (2 to 9 atoms): 23 to 166 s each on 16 vCPUs (AMD EPYC, Intel Xeon).", "BEEF-vdW single points on a crystal at several volumes in VASP, 2 runs (2 to 9 atoms): 395 to 733 s each on 16 vCPUs (AMD EPYC).", "r²SCAN+rVV10 single points on a crystal at several volumes in VASP, 2 runs (2 to 9 atoms): 367 to 584 s each on 16 vCPUs (AMD EPYC).", "a search with the learned potential PET-MAD, 5 runs (58 atoms): 49 to 93 s each on 16 vCPUs (AMD EPYC).", "rev-vdW-DF2 relaxation of a slab in VASP, with the learned potential PET-MAD choosing the steps, 10 runs (58 atoms): 481 to 1,058 s each on 16 vCPUs (AMD EPYC, Intel Xeon).", "rev-vdW-DF2 single point on a slab in VASP, with Bader's charges by critic2, 5 runs (58 atoms): 393 to 562 s each on 16 vCPUs (AMD EPYC).", "RPBE, BEEF-vdW and r²SCAN+rVV10 single points on a slab in VASP, 5 runs (58 atoms): 1,697 to 3,385 s each on 16 vCPUs (AMD EPYC, Intel Xeon).", "rev-vdW-DF2 test for spin in VASP, 5 runs (58 atoms): 927 to 1,229 s each on 16 vCPUs (AMD EPYC, Intel Xeon).", "rev-vdW-DF2 relaxation of a molecule, and its single points in four functionals, in VASP, 2 runs (2 to 4 atoms): 132 to 197 s each on 16 vCPUs (AMD EPYC, Intel Xeon)."]}